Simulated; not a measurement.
{"property": "capture of carriers at a defect's level", "host": "crystalline InGaZnO₄, with Ga and Zn ordered in rows", "formula": "InGaZnO4", "space_group": "P2/m", "defect": "Os on a site of Ga", "symbol": "Os_Ga", "level": "(+2/+1)", "series": ["Capture at the levels of Os_Ga in crystalline InGaZnO₄, with Ga and Zn ordered in rows", "Capture at the (+2/+1) level of Os_Ga in crystalline InGaZnO₄, with Ga and Zn ordered in rows, alone and with a neighbouring defect", "Capture at the (+2/+1) level of defects on a site of Ga in crystalline InGaZnO₄, with Ga and Zn ordered in rows", "Capture at the (+2/+1) level of Os on a cation's site, in several hosts"], "method": "Every value is calculated by DFT, and not measured, in our plane-wave PAW DFT code. Each is under its method's name: the screened hybrid HSE06; DD-r²SCAN, which is r²SCAN with a share of 1/ε∞ = 0.247 of unscreened exact exchange; the middle-range hybrid HISS; or plain r²SCAN, whose gap is too narrow. The cell has 168 sites, on r²SCAN's lattice, with one mean-value k-point and smooth cutoffs centred on 510 eV (HSE06 and HISS) and 540 eV (DD-r²SCAN and r²SCAN). Each charge's start came from a search of many sites, shapes and spins in r²SCAN and HSE06. HSE06 relaxed those starts. To find two states that a downhill path joins, one charge's structure is then given the other charge and relaxed. Each method relaxed both states at those spins, and followed each along the line through the minima, with closed shells kept unpolarised. Lower electronic states were searched for at both minima's structures, and not at the other points. The points take a looser SCF tolerance than the default, which moved a test's energy by under 0.2 meV. Where the carrier leaves its orbital on the defect, the difference of the two curves is extended as a straight line. Levels have Kumagai and Oba's correction (Phys. Rev. B 89, 195205), and count from that method's own band edges. The ions beyond the cell are added, as a second vibration that a point charge displaces, to the relaxation energies, Huang–Rhys factors, light, barriers and cross-sections. Cross-sections follow Alkauskas, Yan and Van de Walle (Phys. Rev. B 90, 075202), on each method's anharmonic curves. All take HSE06's electron–phonon coupling with the bands within 26 meV of the edge, uncorrected for the cell's charge, and a point charge's Sommerfeld factor at HSE06's harmonic mean mass. That analysis is by our own code. There is no spin–orbit coupling, dispersion term, vibrational entropy or narrowing of the gap by vibrations.", "lab_check": {"result": "This kind missed most of the marks that were set before it was compared with measurements. Only its levels passed. The figures are HSE06's, mostly for Si, Ge and GaN, and no gate oxide or silicon nitride was checked.", "levels": "Passed in HSE06 and DD-r²SCAN, and missed in the other two. 55 of 57 were found, and missed by 0.13 eV on average (10% of the gap), and by up to 0.67. DD-r²SCAN's missed by 0.13, HISS's by 0.18 and r²SCAN's by 0.28. Differences within a host missed by 0.14 eV, which is 90% of their mean size, though those over 0.2 eV had the right sign in 93% of pairs. The only three in oxides (Ga₂O₃ and ZnO) were all about 0.4 eV too shallow (34 to 71% of their depth). HSE06's gaps of GaN and AlN are 8% too narrow, and the other hybrids' 5 to 16% too wide. Oxides' gaps may be further off.", "relaxation_energies": "Missed. 20 were too large by 0.17 eV on average (53% of the measured mean), as an offset and not a factor, and the other hybrids' were larger still. In GaN about 0.07 eV of that comes from how the measured ones are defined. Changes within a host were good to 28%, and those over 0.1 eV had the right sign in 96% of pairs. Ten phonon energies were 37% too low, largely as they leave out the ions beyond the cell.", "light": "Missed. All 16 energies were too low, by 0.45 eV on average (17%; DD-r²SCAN's missed by 12% and HISS's by 11%) and by up to 1.3 in ZnO, though changes over 0.2 eV within a host all had the right sign. Ten widths in GaN were within 11% on average, but their order was unreliable.", "cross_sections": "Missed badly. 30 of 44 got a value. The 16 that release under three times their relaxation energy were off by a median factor of 10, and by up to 10⁵. The other 14 were off by a median factor of about 6,000, and by up to 10¹⁰ or more, nearly all too low, as were all 7 at attractive centres.", "barriers": "Missed. The cross-sections' own had a value for only 11, which missed by 0.02 eV on average, or as much as their size. Of the 16 classical barriers on the curves, 8 were under 0.1 eV, and the rest were 0.12 to 2.3 eV. So a high barrier or a small cross-section here doesn't show that the real capture is slow."}, "known_error": "A random sample, of 69 levels of 25 defects, was repeated in HSE06 in a cell about twice as large, at one k-point. In gaps over 2 eV the levels moved by 0.3% of the gap on average, the relaxation energies by 1.5% of their mean and the barriers by 5% of theirs. In narrower gaps those were 1.3%, 7% and 27%, the last mostly in a few cases. Cross-sections typically moved under twofold, but at worst by over 10⁵ (in Ge). By the later, fuller set of those repeats, about one in nine distances between the minima, and one in seven Huang–Rhys factors, moved by 10% or more. Searching 26 crossings in all coordinates changed their barriers by about 20% of their mean, and lowered 5 by over 0.1 eV. In a small cell, VASP's HSE06 repeated 172 sums of the two relaxation energies to 0.3% of their mean in the wider gaps, and to 0.5% in the narrower. In one more it ended in another electronic state, and was 55% higher. A barrier that rests on an extended curve is rough. Searching 47 defects again, with three times the random moves, found a state that was over 0.1 eV lower at 5 of their 154 stable charges (3%), all in oxides.", "definitions": "Q is the mass-weighted distance along the straight line from the higher charge's minimum (x = 0) to the lower's (x = 1). A charge's relaxation energy is its energy at the other's structure above its own minimum. Its phonon energy is from the cell's curvature along Q about that minimum, and its Huang–Rhys factor counts the phonons in its relaxation. A barrier on the curves is the least classical energy at which the two states meet, with the carrier at its band's edge. Tunnelling or a crossing off the line can make a real activation energy far lower, and a repulsive centre's field adds to it. Marcus's is (released − λ)²/4λ, for the mean relaxation energy λ, where the two are within twofold. A capture is inverted if it releases more than the final charge's relaxation energy. Light's energies are vertical ones, between the level and that band's edge. They're given where they lie in the gap and both charges keep the carrier on the defect, and don't show that it glows. A width is at half height, for a Gaussian. It takes one vibration along the line for all those in the cell, and so is narrower than they would give wherever soft and stiff ones both take part. A cross-section is for direct capture by many phonons alone, into one final structure, and is the coefficient over √(3kT/m), with the density-of-states mass. It leaves out capture through excited or hydrogen-like states, other vibrations, Auger capture and light, so a real one can be far larger. The carrier is taken to be in its band, though many oxides trap holes by themselves. A host's atom between the sites, with an empty site beside it, has sometimes just swung aside by about 1 Å, with its bonds whole. A small v is a vacancy.", "notes_with_values_in_HSE06_unless_they_name_another_method": ["Some of these results are doubtful; see the notes after them."], "band_gap_eV": {"HSE06": 3.02, "DD-r²SCAN": 4.08, "HISS": 4.04, "r²SCAN": 1.79}, "level_above_valence_band_eV": {"HSE06": 1.98, "DD-r²SCAN": 2.5, "HISS": 2.36, "r²SCAN": 1.25}, "distance_between_the_minima_u½Å": {"HSE06": 2.05, "DD-r²SCAN": 2.04, "HISS": 2.01, "r²SCAN": 2.1}, "longest_move_of_an_atom_Å": {"HSE06": 0.1, "DD-r²SCAN": 0.1, "HISS": 0.1, "r²SCAN": 0.1}, "part_of_each_relaxation_energy_from_ions_beyond_the_cell_eV": 0.26, "states": [{"charge": 2, "net_spin_μB": 1, "structure_in_HSE06": "One Os lies on a 5-fold site of Ga, with 5 O at 1.82 to 2.06 Å.", "relaxation_energy_eV": {"HSE06": 0.92, "DD-r²SCAN": 0.97, "HISS": 1.02, "r²SCAN": 0.81}, "phonon_energy_meV": {"HSE06": 37, "DD-r²SCAN": 39, "HISS": 40, "r²SCAN": 33}, "Huang_Rhys_factor": {"HSE06": 22.0, "DD-r²SCAN": 22.0, "HISS": 22.0, "r²SCAN": 20.0}}, {"charge": 1, "net_spin_μB": 0, "structure_in_HSE06": "One Os lies on a 5-fold site of Ga, with 5 O at 1.85 to 2.09 Å.", "relaxation_energy_eV": {"HSE06": 0.93, "DD-r²SCAN": 0.98, "HISS": 1.03, "r²SCAN": 0.78}, "phonon_energy_meV": {"HSE06": 36, "DD-r²SCAN": 38, "HISS": 40, "r²SCAN": 33}, "Huang_Rhys_factor": {"HSE06": 22.0, "DD-r²SCAN": 23.0, "HISS": 23.0, "r²SCAN": 20.0}}], "electron_capture": {"reaction": "Os_Ga(+2) + e⁻ → Os_Ga(+1)", "centre": "attractive", "energy_released_eV": {"HSE06": 1.04, "DD-r²SCAN": 1.58, "HISS": 1.68, "r²SCAN": 0.54}, "barrier_on_the_curves_eV": {"HSE06": 0.0, "DD-r²SCAN": 0.09, "r²SCAN": 0.02}, "Marcus's_barrier_eV": {"HSE06": 0.0, "DD-r²SCAN": 0.09, "HISS": 0.11, "r²SCAN": 0.02}, "emitted_light_eV": {"HSE06": 0.12, "DD-r²SCAN": 0.6, "HISS": 0.65}, "absorbed_light_that_frees_the_carrier_eV": {"HSE06": 1.96, "DD-r²SCAN": 2.55, "HISS": 2.7, "r²SCAN": 1.35}, "doubts_on_the_cross_section": "The coupling along the line is very weak, as it is where symmetry forbids it, so other vibrations, or a band just past the edge, may carry the capture. An attractive centre often captures much faster through its hydrogen-like states.", "direct_multiphonon_cross_section_at_300_K_cm²": {"HSE06": 9.3e-17, "DD-r²SCAN": 1e-17, "HISS": 7.6e-18, "r²SCAN": 4.6e-17}, "its_range_among_the_hybrids_in_decades": 1.1, "in_HSE06": {"coupling_eV_per_u½Å": 0.0011, "coupling_taken_at": "Os_Ga(+1)", "Sommerfeld_factor_at_300_K": 14.0, "coefficient_at_300_K_cm³_per_s": 2.2e-09, "cross_section_cm²": {"150 K": 2e-16, "450 K": 5.7e-17}, "its_activation_energy_near_300_K_eV": -0.03}}, "hole_capture": {"reaction": "Os_Ga(+1) + h⁺ → Os_Ga(+2)", "centre": "repulsive", "energy_released_eV": {"HSE06": 1.98, "DD-r²SCAN": 2.5, "HISS": 2.36, "r²SCAN": 1.25}, "barrier_rests_on_an_extended_curve_in": "HSE06, DD-r²SCAN and HISS", "barrier_on_the_curves_eV": {"r²SCAN": 0.07}, "Marcus's_barrier_eV": {"HSE06": 0.3, "DD-r²SCAN": 0.59, "HISS": 0.43, "r²SCAN": 0.07}, "emitted_light_eV": {"HSE06": 1.06, "DD-r²SCAN": 1.53, "HISS": 1.34, "r²SCAN": 0.44}, "its_width_at_0_K_eV": {"HSE06": 0.48, "DD-r²SCAN": 0.49, "HISS": 0.51}, "absorbed_light_that_frees_the_carrier_eV": {"HSE06": 2.9, "DD-r²SCAN": 3.48, "HISS": 3.4}, "direct_multiphonon_cross_section_at_300_K_cm²": {"HSE06": 3.2e-23, "DD-r²SCAN": "under 1e-24", "HISS": 1.1e-24, "r²SCAN": 1.4e-20}, "in_HSE06": {"coupling_eV_per_u½Å": 0.0026, "coupling_taken_at": "Os_Ga(+2)", "Sommerfeld_factor_at_300_K": 0.00055, "coefficient_at_300_K_cm³_per_s": 2.6e-16, "cross_section_cm²": {"150 K": "under 1e-24", "450 K": 4e-22}, "its_activation_energy_near_300_K_eV": 0.16}}, "agreement_between_methods": {"the_level_lies": {"in the gap's upper half": "HSE06, DD-r²SCAN, HISS and r²SCAN"}, "the_lower_barrier_on_the_curves_is": {"the electron's": "HSE06, DD-r²SCAN and HISS", "neither, within 0.05 eV or both too high": "r²SCAN"}, "the_electron's_capture_is": {"inverted": "HSE06, DD-r²SCAN and HISS", "not inverted": "r²SCAN"}, "the_hole's_capture_is": {"inverted": "HSE06, DD-r²SCAN, HISS and r²SCAN"}, "range_of_λ_among_the_hybrids_as_percent_of_its_mean": 11}, "atoms_in_HSE06": {"orbital_that_takes_the_carrier": "By Löwdin's projections at x = 0.5 and one k-point, which can make like atoms differ, it has 65% on Os1 (mostly d), 9% on O1 (mostly p) and 9% on O2 (mostly p), and 0% on the half of the atoms that is furthest from the defect.", "bonds_and_near_distances_that_change_most_Å_from_+2_to_+1": ["Zn2–O1 2.152 → 2.059", "Zn1–O2 2.150 → 2.060", "O1–Os1 1.819 → 1.902", "Ga1–O3 2.314 → 2.231", "O2–Os1 1.820 → 1.902", "O4–Os1 1.978 → 2.045"], "columns": "atom | place at x = 0, in Å from the defect's middle | move to x = 1, in Å | moments at x = 0 and 1, in μB | Bader charges likewise", "nearest_atoms": ["Os1 | 0.00 0.00 0.00 | 0.05 0.03 -0.01 | 0.68 0.00 | 2.27 1.93", "O1 | 0.11 -1.81 -0.07 | -0.03 -0.05 -0.09 | 0.10 0.00 | -1.12 -1.20", "O2 | -1.51 1.01 -0.09 | -0.06 0.00 -0.08 | 0.10 0.00 | -1.12 -1.20", "O3 | 1.57 0.92 -0.22 | 0.06 0.03 -0.07 | -0.01 0.00 | -1.10 -1.15", "O4 | 0.03 0.02 1.98 | -0.01 -0.01 0.06 | 0.05 0.00 | -1.22 -1.24", "O5 | 0.07 0.04 -2.06 | 0.02 0.01 -0.04 | 0.02 0.00 | -1.25 -1.25", "Ga1 | 1.68 0.98 -2.53 | 0.01 0.00 0.01 | 0.00 0.00 | 1.97 1.97", "Zn1 | -3.38 -0.03 0.11 | 0.05 0.02 0.00 | 0.00 0.00 | 1.36 1.36", "Zn2 | -1.72 -2.92 0.12 | 0.04 0.04 -0.01 | 0.00 0.00 | 1.36 1.36"]}, "curves_in_HSE06": {"columns": "x | Q in u½Å | the cell's energy in eV above its own minimum, of Os_Ga(+2) | of Os_Ga(+1). Brackets mark a point that the curve leaves out, as one charge's electrons are changing their state there or before it, and a dash one that wasn't obtained.", "points": ["-1.90 | -3.90 | 2.601 | –", "-1.40 | -2.88 | 1.404 | (3.230)", "-0.93 | -1.90 | 0.605 | (2.289)", "-0.46 | -0.94 | 0.144 | 1.399", "0.00 | 0.00 | 0.000 | 0.668", "0.25 | 0.51 | 0.042 | 0.375", "0.50 | 1.03 | 0.168 | 0.166", "0.75 | 1.54 | 0.374 | 0.041", "1.00 | 2.05 | 0.657 | 0.000", "1.46 | 3.00 | 1.369 | 0.138", "1.96 | 4.02 | (2.357) | 0.596", "2.48 | 5.08 | – | 1.396", "3.02 | 6.21 | – | 2.596"]}, "host_crystal": {"primitive_cell_Å": ["6.6346 0.0248 0.0275", "-1.6479 2.8543 0.0000", "1.6985 0.9806 8.6074"], "supercell_matrix": [[-2, -3, 1], [0, 3, -1], [-1, -3, -1]], "nearest_image_Å": 13.2, "means_over_directions_in_r²SCAN": {"optical_permittivity": 4.05, "static_permittivity": 11.9, "mean_longitudinal_optical_phonon_meV": 70}, "masses_of_one_band_and_valley_in_HSE06": {"electron": {"density_of_states": 0.25, "harmonic_mean": 0.25}, "hole": {"density_of_states": 2.1, "harmonic_mean": 1.7}}}, "notes_on_the_results": {"notes_with_values_in_HSE06_unless_they_name_another_method": ["In the search for starts Os_Ga(+1) had another spin within 0.1 eV, so its spin is undecided."]}, "run_times": ["HSE06 relaxation and search for lower electronic states in our DFT code, 3 runs (168 atoms): 36 to 72 s each on one H200.", "HSE06 in our DFT code: both charges' relaxations, the points of both curves, and the searches for lower electronic states (168 atoms): 304 s on one H200.", "HSE06 relaxation of the perfect supercell, and band edges in the primitive cell, in our DFT code (168 atoms): 20 s on one H200.", "HSE06 electron–phonon couplings with the band edges in our DFT code (168 atoms): 164 s on one H200.", "DD-r²SCAN in our DFT code: both charges' relaxations, the points of both curves, and the searches for lower electronic states (168 atoms): 496 s on one H200.", "DD-r²SCAN relaxation of the perfect supercell, and band edges in the primitive cell, in our DFT code (168 atoms): 27 s on one H200.", "HISS in our DFT code: both charges' relaxations, the points of both curves, and the searches for lower electronic states (168 atoms): 530 s on one H200.", "HISS relaxation of the perfect supercell, and band edges in the primitive cell, in our DFT code (168 atoms): 41 s on one H200.", "r²SCAN in our DFT code: both charges' relaxations, the points of both curves, and the searches for lower electronic states (168 atoms): 1,627 s on 32 vCPUs (AMD EPYC).", "r²SCAN relaxation of the perfect supercell, and band edges in the primitive cell, in our DFT code (168 atoms): 18 s on 32 vCPUs (AMD EPYC)."]}